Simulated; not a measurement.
{"formula": "Ti2Ge", "space_group": "Pnma", "property": "pair of antisites", "of": {"defect": "Ge and Ti on each other's sites", "charge": 0}, "method": {"name": "r²SCAN supercell, relaxed in a fixed cell", "program": "dft", "known_error": "It wasn't checked against measurement; in our tests larger cells changed it by up to 0.52 eV, and may change it by more where the two atoms aren't neighbours or leave their sites."}, "notes": ["Two nearby atoms of unlike elements, from among Ge and Ti, were exchanged in an antiferromagnetic supercell of 48 atoms that repeats every 9.9 Å, and all atoms were relaxed in the fixed cell.", "An element's sites are numbered in the order in which the structure lists them."], "caution": "Some of these results are doubtful; see the notes after them.", "values": {"energy_to_exchange_two_nearby_atoms_eV": 2.54}, "structure": {"cell": {"a": 5.416, "b": 4.279, "c": 8.23}, "sites": [["Ti", "4c", 0.1069, 0.25, 0.1929], ["Ti", "4c", 0.1547, 0.25, 0.5379], ["Ge", "4c", 0.184, 0.25, 0.864]], "relaxed_in": "r²SCAN", "starting_structure": "a calculated one from the Open Quantum Materials Database"}, "ground_state": {"method": "r²SCAN", "program": "dft", "energy_above_hull_meV_per_atom": 68, "magnetic_order": "antiferromagnetic", "kind_of_order_is_decided_in_this_method": false}, "notes_on_the_results": {"notes": ["Those differ slightly, which adds to the error of any difference between the runs, and can by itself fail a check.", "The cheapest pair is Ge–Ti2 (2.72 Å), whose exchange takes 2.54 eV.", "The mean distance to the atoms that were nearest to each site goes from 2.75 to 2.79 Å with Ti on Ge's site (9 Ti and 1 Ge, which end at 2.61 to 3.15 Å) and from 2.78 to 2.82 Å with Ge on Ti2's site (6 Ti and 4 Ge, which end at 2.66 to 3.28 Å). Those atoms are each site's nearest before the swap, and needn't be so afterwards.", "The exchanged atoms' moments: Ti +0.6 μB, against −0.5 on its own site. Each is counted in a sphere whose size follows the atom's shortest bond, so part of a change can come from that. It has a net moment of 1.21 μB.", "A learned potential (PET-OMat) gave DFT its first guesses, and found no other low minimum by pushing the atoms around this pair, leaving aside any in which it goes back. Also relaxed: Ge–Ti2 (2.67 Å), 0.02 eV higher; Ge–Ti2 (2.69 Å), 0.23 eV higher; Ge–Ti1 (2.80 Å), 0.48 eV higher; Ge–Ti1 (2.70 Å), 0.63 eV higher; Ge–Ti2 (2.98 Å), 0.66 eV higher; Ge–Ti1 (2.74 Å), 0.87 eV higher. Part of that comparison is only on the relaxation's coarser k-points.", "The remaining notes are on the crystal's structure and ground state.", "The crystal lies 68 meV per atom above another structure of this formula, one from Alexandria in space group P-62m.", "The magnetic order is undecided, since the lowest states are too close to rank with confidence. DFT often gives a metal weak moments that the real one lacks, so this one's may not be real."]}, "run_times": {"this_property": ["The learned potential PET-OMat, relaxations of a supercell with an antisite pair (48 atoms, 7 defect positions): 34 s on 16 vCPUs (AMD EPYC).", "r²SCAN relaxation in a fixed cell, with its SCF unconverged, 3 runs (48 atoms, 3×3×3 k-mesh, spin-polarised): from 12 min to 77 min (3 steps) on 16 vCPUs, summing to 1.7 h.", "r²SCAN relaxation in a fixed cell, 3 runs (48 atoms, 3×3×3 k-mesh, spin-polarised): from 15 min (4 steps) to 96 min (6 steps) on 32 vCPUs, summing to 2.8 h.", "r²SCAN relaxation in a fixed cell, 2 runs (48 atoms, 3×3×3 k-mesh, spin-polarised): 18 min (6 steps) and 24 min (5 steps) on 16 vCPUs (AMD EPYC).", "r²SCAN single point, 14 runs (spin-polarised): from 32 s (12 atoms, 864 k-points) to 7.6 min (48 atoms, 6×6×6 k-mesh) on 16 vCPUs, summing to 38 min.", "r²SCAN single point (12 atoms, 108 k-points, spin-polarised): 64 s on 4 vCPUs (Intel Xeon).", "r²SCAN relaxation in a fixed cell, 3 runs (48 atoms, 3×3×3 k-mesh, spin-polarised): from 2.7 min (7 steps) to 3.5 min (6 steps) on 16 vCPUs (AMD EPYC), summing to 9.4 min.", "Together these used 141 vCPU-hours.", "Its runs, timed or not, include those on the perfect crystal."]}}